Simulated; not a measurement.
{"formula": "NbRhPdAu", "space_group": "I-4m2", "property": "electric field gradients and quadrupole couplings", "method": {"name": "r²SCAN", "program": "our DFT code", "known_error": "These runs use's own PAW data, which differ from the ground state's."}, "notes": ["The gradients are for atoms at rest. Vzz is the tensor's principal value of largest size. A coupling is the size of eQVzz/h, for the isotope's tabulated quadrupole moment Q (Stone, IAEA, INDC(NDS)-0833, 2021).", "Spin–orbit coupling is left out, which can move the gradients at and beside Au. In our tests it moved some heavy elements' by next to nothing, and Bi's in Bi₂Se₃ by over half."], "caution": "Some of these results are doubtful; see the notes after them.", "values": {"sites": {"Nb": {"Vzz_1e21_V_per_m2": -1.28, "asymmetry": 0.0, "isotope": "93Nb", "quadrupole_coupling_size_MHz": 9.87, "highest_NQR_line_MHz": 1.64}, "Rh": {"Vzz_1e21_V_per_m2": 0.66, "asymmetry": 0.0}, "Pd": {"Vzz_1e21_V_per_m2": 1.87, "asymmetry": 0.0, "isotope": "105Pd", "quadrupole_coupling_size_MHz": 29.9, "highest_NQR_line_MHz": 8.98}, "Au": {"Vzz_1e21_V_per_m2": -13.7, "asymmetry": 0.0, "Vzz_axis": "along c", "isotope": "197Au", "quadrupole_coupling_size_MHz": 181, "highest_NQR_line_MHz": 90.7}}}, "structure": {"cell": {"a": 4.02, "c": 7.732}, "sites": [["Nb", "2a", 0, 0, 0], ["Rh", "2c", 0, 0.5, 0.25], ["Pd", "2d", 0, 0.5, 0.75], ["Au", "2b", 0, 0, 0.5]], "relaxed_in": "r²SCAN", "starting_structure": "a calculated one from the Alexandria database"}, "ground_state": {"method": "r²SCAN", "program": "our DFT code", "energy_above_hull_meV_per_atom": 30, "magnetic_order": "none"}, "notes_on_the_results": {"notes": ["By Löwdin's projections in our DFT code, Au's d orbitals hold 9.56 electrons, and dxy + dx²−y² − (dxz + dyz)/2 − dz² is −0.07, with z along the axis of Vzz. These counts move charge from anions to cations, so they compare only between sites with like neighbours, and to about 0.03 electron. A positive imbalance makes Vzz more positive, but uneven p orbitals, which aren't counted, often outweigh it.", "The gradient at Pd is what is left of large parts that cancel. In our repeats of gradients over 0.3 × 10²¹ V/m² that passed our other checks, our DFT code's and VASP's sizes differed by over a quarter at 3 of 36 sites of Pd.", "The gradient at Au is less sure than the known error says. Those of linear gold(I) were 11 to 38% too small, and those of square-planar gold(III) up to 1.9 mm/s off, most of all where the measured one is near zero.", "At Nb, Rh and Pd, a coarser mesh of k-points may change the gradient by up to a quarter, or by 0.04 × 10²¹ V/m² where it is small."]}, "run_times": {"this_property": ["Our DFT code, r²SCAN single point with electric field gradients (4 atoms, 16,000 k-points): 2.6 min on 4 vCPUs (Intel Xeon).", "Our DFT code, r²SCAN single point with electric field gradients on a coarser k-mesh as a check (4 atoms, 6,400 k-points): 88 s on 4 vCPUs (Intel Xeon).", "Our DFT code, r²SCAN single point (4 atoms, 3,456 k-points): 35 s on 4 vCPUs (AMD EPYC).", "Together these used 19 vCPU-minutes."]}}